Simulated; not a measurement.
{"material": "amorphous SiO₂/largely crystalline HfO₂ with an oxide layer of 50% Ca and 50% Pb", "family": "dipole layers between amorphous silica and largely crystalline hafnia", "design": {"dopant": "Ca", "codopant": "Pb", "share": 50}, "added_cations_1e14_per_cm2": {"Ca": 3.63, "Pb": 3.63}, "method": "Learned potentials made this structure. NEP89 quenched the two films, and PET-MAD relaxed them, and then, with every mass set to 25 u, melted the middle of the stack at 5000 K, held it at 3200 K for 4.5 ps, cooled it to 1400 K in 9 ps and then to 100 K, and relaxed it. r²SCAN at 500 eV (PAW, Γ point, dipole correction) then relaxed it for up to 12 steps, towards 0.12 eV/Å. Atoms tagged 0 stayed where the potentials put them, and those tagged 2 moved as one body. The undoped stacks' and crystalline oxides' values were calculated beforehand in the DFT code, with the same PAW files. A threshold shift is the vacuum step of a blank, which is the same stack with a layer of HfO₂, less this stack's.", "check_against_measurements": "This method missed its check: for six elements, differences between mean shifts were 0.32 V off, where 0.25 was allowed and predicting no change gives 0.44. That supports a large change's direction, and not its size. The other quantities are unchecked. No measured shift was compared for Ca. No measured shift was compared for Pb.", "limits": "There is no silicon channel, gate metal or fixed charge, and the layer was put at the interface by hand. The potentials have no explicit long-range electrostatics. PET-MAD's energies favour large dipoles more than r²SCAN's do, so it probably exaggerates differences between layers. The slab's free faces can set its gap. The melt's height is fixed by an assumed volume for each oxide, which the added thickness mostly repeats.", "note": "This is one small glass. Its step scatters from glass to glass by 0.6 to 1.2 V, depending on the layer, so only the mean of many is a prediction. A state's shares are as the DFT code divides it among the atoms, and another division would give other shares.", "zero_of_the_shifts": "The blank only adds HfO₂ to HfO₂, which should shift nothing, yet its vacuum step lies 0.26 ± 0.05 V from that of the stack with no layer, for an unknown cause. So the zero of these shifts is unsure by about that much, and those from the blank were mostly more negative than the measured ones.", "threshold_shift_of_all_cells_V": {"mean": -0.841, "standard_error": 0.073, "cells": 128, "mean_from_the_stack_with_no_layer": -0.576}, "r2SCAN": {"vacuum_step_hafnia_less_silica_eV": -1.053, "slab_gap_eV": 2.893, "highest_filled_state_shares": {"O": 0.66, "Si": 0.04, "Hf": 0.0, "Pb": 0.29, "Ca": 0.0}, "lowest_empty_state_shares": {"O": 0.34, "Si": 0.01, "Hf": 0.04, "Pb": 0.6, "Ca": 0.01}, "threshold_shift_V": 0.085, "largest_force_left_eV_per_angstrom": 0.077, "dopants": {"Ca": {"effective_coordination_number": 4.7, "oxygen_bond_angstrom": 2.341, "share_of_its_oxygens_on_Si": 0.25, "share_of_its_oxygens_on_Hf": 0.95}, "Pb": {"effective_coordination_number": 3.04, "oxygen_bond_angstrom": 2.301, "share_of_its_oxygens_on_Si": 0.31, "share_of_its_oxygens_on_Hf": 0.77}}, "Si_O_Si_bridges": 44, "oxygens_on_one_Si": 8, "O_O_bonds": 0}, "structure_from_the_learned_potentials": {"cell_angstrom": [10.5, 10.5, 29.0], "elements": "O O O Si O O Si O O Si Si Si O O Si Si O Si O Si O Si Si Si O O Si O Si O O O Si Si O O Si O O Si O O Si O O O O O O O O O O Si O Si Si O O Si O O O O O O O O Si O O O O Hf Hf O O O O O O O O Hf Hf O O Hf O O O Hf O O O O Hf Hf O O O O Hf O Hf O O O Hf O Hf Hf O O O O O Hf Hf Hf O O O Hf Hf O O Hf O Hf O O O Hf O Hf O O O O Hf O Hf O Pb Ca Ca O O Ca O Pb O O O O Ca Pb Pb O", "tags": "0110111100111100010000100000110111010111101111010000110011100111100010102121122122212112121111111122221112222122121112211221221112222211211222111111111111111111", "positions_angstrom": [[9.99, 1.163, 5.249], [6.894, 1.209, 10.738], [5.118, 7.173, 13.536], [6.334, 0.602, 7.039], [10.226, 8.017, 9.154], [7.798, 2.772, 12.51], [7.342, 2.256, 13.983], [0.411, 9.024, 11.338], [8.33, 4.993, 7.741], [7.31, 4.896, 9.006], [0.034, 1.639, 9.124], [4.227, 8.981, 9.618], [8.426, 9.496, 10.355], [0.471, 2.666, 10.285], [10.016, 8.405, 7.63], [2.273, 7.023, 6.859], [2.165, 5.665, 5.961], [7.495, 6.805, 11.319], [5.89, 4.426, 8.325], [10.462, 2.546, 6.038], [2.137, 4.033, 8.03], [7.879, 7.685, 5.816], [4.088, 4.114, 11.313], [8.198, 4.75, 6.125], [9.816, 9.944, 7.129], [5.176, 10.099, 6.487], [4.969, 8.501, 6.709], [7.59, 0.715, 6.02], [7.01, 2.786, 11.105], [7.22, 6.33, 9.789], [8.616, 7.689, 7.253], [5.448, 3.272, 11.112], [1.158, 3.736, 11.253], [9.634, 8.449, 10.563], [2.608, 6.528, 8.384], [7.775, 3.767, 10.073], [9.007, 10.452, 5.804], [2.737, 3.232, 11.527], [3.848, 5.02, 10.014], [7.809, 0.347, 9.722], [2.207, 0.199, 11.694], [3.49, 7.952, 6.264], [5.635, 5.65, 13.267], [9.101, 7.155, 11.424], [8.992, 1.349, 9.406], [6.904, 8.162, 11.98], [8.546, 9.016, 5.052], [0.442, 4.038, 12.648], [6.987, 0.029, 8.404], [0.841, 7.789, 6.908], [8.214, 6.169, 5.282], [1.482, 3.083, 5.677], [4.554, 8.332, 11.145], [5.4, 8.461, 12.528], [6.249, 7.796, 5.971], [5.566, 3.624, 6.926], [2.449, 5.165, 9.179], [6.851, 5.608, 12.2], [0.884, 0.282, 9.334], [2.477, 4.132, 6.445], [10.492, 2.224, 7.621], [8.136, 3.271, 14.983], [4.61, 0.016, 9.708], [2.578, 8.878, 9.645], [4.293, 4.885, 12.735], [5.664, 2.043, 7.239], [4.088, 3.887, 6.298], [4.992, 8.235, 8.298], [1.601, 9.875, 10.501], [6.736, 4.058, 5.878], [1.306, 5.086, 10.328], [9.41, 3.754, 5.695], [3.62, 0.376, 21.934], [9.168, 7.462, 19.857], [2.208, 5.632, 22.419], [5.95, 1.953, 16.722], [7.943, 7.477, 18.26], [8.829, 2.134, 23.899], [8.83, 9.13, 23.9], [5.443, 0.078, 19.137], [1.093, 0.383, 22.134], [6.344, 3.884, 22.134], [0.771, 9.133, 23.946], [5.582, 0.514, 15.29], [10.124, 0.382, 23.526], [2.333, 2.066, 20.36], [7.602, 5.729, 20.332], [2.209, 9.132, 22.419], [9.945, 2.657, 18.773], [8.83, 5.634, 23.901], [2.816, 9.111, 20.221], [3.326, 3.804, 19.776], [7.685, 2.235, 20.292], [7.368, 4.003, 18.261], [7.724, 9.051, 20.293], [3.659, 1.242, 15.522], [6.457, 5.922, 18.694], [2.138, 1.894, 16.662], [8.872, 7.377, 21.942], [3.579, 9.13, 23.892], [8.872, 0.378, 21.943], [0.77, 2.133, 23.947], [3.478, 7.219, 19.679], [4.668, 5.329, 19.311], [0.482, 4.675, 14.565], [6.345, 0.385, 22.134], [3.619, 3.88, 21.936], [1.091, 3.882, 22.131], [4.872, 7.382, 23.521], [9.994, 5.657, 19.383], [7.46, 9.133, 22.427], [2.207, 2.133, 22.419], [6.421, 6.114, 16.701], [6.018, 2.133, 23.947], [9.867, 4.664, 16.318], [5.29, 7.742, 18.78], [8.843, 6.17, 14.36], [4.872, 0.381, 23.519], [10.124, 3.882, 23.525], [3.563, 0.494, 19.794], [5.714, 2.211, 13.966], [1.094, 7.382, 22.133], [6.345, 7.384, 22.136], [6.44, 1.928, 18.65], [4.872, 3.882, 23.52], [6.019, 5.632, 23.948], [1.174, 6.463, 14.563], [7.932, 5.135, 15.695], [6.062, 4.919, 14.598], [7.459, 2.134, 22.426], [3.577, 2.13, 23.89], [3.579, 5.634, 23.891], [0.772, 5.631, 23.946], [10.124, 7.382, 23.525], [7.885, 0.45, 18.109], [8.876, 3.926, 19.739], [3.621, 7.378, 21.934], [10.384, 8.91, 19.274], [4.751, 2.408, 19.573], [8.869, 3.881, 21.943], [7.459, 5.633, 22.428], [6.019, 9.135, 23.947], [6.808, 9.241, 18.455], [2.535, 0.406, 18.079], [10.163, 7.912, 13.928], [1.057, 5.259, 17.858], [9.045, 1.898, 16.622], [2.459, 7.208, 18.0], [0.491, 1.024, 16.266], [4.329, 3.475, 15.09], [7.622, 0.806, 14.666], [4.679, 7.537, 16.179], [5.22, 9.733, 13.492], [2.317, 5.589, 20.273], [2.516, 3.498, 17.974], [5.928, 9.376, 16.49], [9.502, 0.554, 19.805], [4.238, 0.896, 11.741], [1.156, 9.134, 17.457], [1.962, 3.615, 15.335]]}, "structure_after_r2SCAN": {"cell_angstrom": [10.5, 10.5, 29.0], "elements": "O O O Si O O Si O O Si Si Si O O Si Si O Si O Si O Si Si Si O O Si O Si O O O Si Si O O Si O O Si O O Si O O O O O O O O O O Si O Si Si O O Si O O O O O O O O Si O O O O Hf Hf O O O O O O O O Hf Hf O O Hf O O O Hf O O O O Hf Hf O O O O Hf O Hf O O O Hf O Hf Hf O O O O O Hf Hf Hf O O O Hf Hf O O Hf O Hf O O O Hf O Hf O O O O Hf O Hf O Pb Ca Ca O O Ca O Pb O O O O Ca Pb Pb O", "tags": "0110111100111100010000100000110111010111101111010000110011100111100010102121122122212112121111111122221112222122121112211221221112222211211222111111111111111111", "positions_angstrom": [[9.99, 1.163, 5.249], [6.924, 1.198, 10.74], [5.231, 7.085, 13.592], [6.334, 0.602, 7.039], [10.229, 8.014, 9.153], [7.832, 2.754, 12.486], [7.432, 2.136, 13.937], [0.434, 9.05, 11.322], [8.33, 4.993, 7.741], [7.31, 4.896, 9.006], [0.058, 1.63, 9.12], [4.264, 8.868, 9.688], [8.421, 9.468, 10.356], [0.51, 2.656, 10.276], [10.016, 8.405, 7.63], [2.273, 7.023, 6.859], [2.165, 5.665, 5.961], [7.53, 6.788, 11.318], [5.89, 4.426, 8.325], [10.462, 2.546, 6.038], [2.137, 4.033, 8.03], [7.879, 7.685, 5.816], [4.121, 4.105, 11.274], [8.198, 4.75, 6.125], [9.816, 9.944, 7.129], [5.176, 10.099, 6.487], [4.969, 8.501, 6.709], [7.59, 0.715, 6.02], [7.037, 2.772, 11.086], [7.225, 6.321, 9.794], [8.616, 7.689, 7.253], [5.469, 3.246, 11.076], [1.171, 3.73, 11.258], [9.657, 8.455, 10.569], [2.608, 6.528, 8.384], [7.792, 3.753, 10.049], [9.007, 10.452, 5.804], [2.759, 3.258, 11.553], [3.856, 5.004, 9.984], [7.821, 0.325, 9.722], [2.257, 0.21, 11.676], [3.49, 7.952, 6.264], [5.74, 5.568, 13.289], [9.131, 7.15, 11.427], [9.025, 1.309, 9.416], [6.899, 8.131, 11.957], [8.546, 9.016, 5.052], [0.435, 3.984, 12.647], [6.987, 0.029, 8.404], [0.841, 7.789, 6.908], [8.214, 6.169, 5.282], [1.482, 3.083, 5.677], [4.523, 8.06, 11.155], [5.384, 8.341, 12.518], [6.249, 7.796, 5.971], [5.566, 3.624, 6.926], [2.445, 5.162, 9.176], [6.95, 5.57, 12.218], [0.934, 0.287, 9.309], [2.477, 4.132, 6.445], [10.492, 2.224, 7.621], [8.271, 3.104, 14.951], [4.779, -0.155, 9.933], [2.618, 8.889, 9.649], [4.374, 4.863, 12.697], [5.664, 2.043, 7.239], [4.088, 3.887, 6.298], [4.992, 8.235, 8.298], [1.633, 9.886, 10.494], [6.736, 4.058, 5.878], [1.313, 5.088, 10.336], [9.41, 3.754, 5.695], [3.735, 0.209, 21.941], [9.251, 7.293, 19.861], [2.323, 5.466, 22.426], [6.272, 1.706, 16.725], [8.029, 7.294, 18.25], [8.943, 1.968, 23.905], [8.945, 8.963, 23.907], [5.57, -0.089, 19.177], [1.208, 0.217, 22.14], [6.459, 3.718, 22.141], [0.886, 8.967, 23.952], [5.692, 0.419, 15.303], [10.239, 0.216, 23.533], [2.442, 1.896, 20.366], [7.694, 5.57, 20.335], [2.324, 8.966, 22.426], [10.018, 2.472, 18.788], [8.944, 5.468, 23.908], [2.912, 8.956, 20.225], [3.406, 3.649, 19.778], [7.77, 2.086, 20.294], [7.479, 3.883, 18.225], [7.817, 8.86, 20.295], [3.788, 1.23, 15.538], [6.53, 5.753, 18.707], [2.226, 1.786, 16.691], [8.987, 7.211, 21.948], [3.694, 8.964, 23.899], [8.987, 0.212, 21.95], [0.885, 1.967, 23.954], [3.572, 7.059, 19.701], [4.761, 5.177, 19.374], [0.398, 4.534, 14.601], [6.46, 0.219, 22.14], [3.734, 3.713, 21.943], [1.206, 3.716, 22.138], [4.987, 7.216, 23.528], [10.094, 5.493, 19.406], [7.575, 8.967, 22.433], [2.322, 1.967, 22.425], [6.429, 5.959, 16.712], [6.133, 1.966, 23.954], [9.877, 4.519, 16.398], [5.365, 7.585, 18.767], [8.848, 5.985, 14.454], [4.986, 0.215, 23.526], [10.239, 3.716, 23.532], [3.672, 0.336, 19.797], [5.807, 2.101, 13.977], [1.208, 7.216, 22.14], [6.46, 7.218, 22.142], [6.556, 1.723, 18.681], [4.987, 3.716, 23.527], [6.134, 5.466, 23.955], [1.145, 6.301, 14.624], [7.927, 4.918, 15.781], [6.092, 4.739, 14.584], [7.574, 1.967, 22.432], [3.692, 1.964, 23.896], [3.694, 5.468, 23.897], [0.887, 5.465, 23.952], [10.239, 7.215, 23.532], [8.03, 0.23, 18.151], [8.978, 3.775, 19.729], [3.736, 7.212, 21.941], [10.483, 8.724, 19.259], [4.815, 2.252, 19.461], [8.984, 3.715, 21.95], [7.574, 5.467, 22.434], [6.133, 8.968, 23.954], [6.91, 9.062, 18.449], [2.674, 0.248, 18.06], [10.123, 7.738, 13.989], [1.134, 5.156, 17.846], [9.099, 1.674, 16.616], [2.564, 7.068, 18.009], [0.596, 0.88, 16.301], [4.139, 3.366, 14.652], [7.699, 0.646, 14.534], [4.712, 7.405, 16.236], [5.162, 9.645, 13.431], [2.406, 5.433, 20.28], [2.543, 3.379, 17.996], [6.01, 9.243, 16.476], [9.62, 0.376, 19.816], [4.291, 0.857, 11.833], [1.269, 8.985, 17.451], [1.913, 3.478, 15.328]]}, "run_times": ["melt and quench of 2 cells with the learned potential PET-MAD, 64 runs (160 atoms): 2,418 to 5,605 s each on 4 vCPUs (AMD EPYC, Intel Xeon).", "r²SCAN relaxation, 128 runs (160 atoms): 101 to 1,026 s each on 16 vCPUs (AMD EPYC, Intel Xeon).", "HSE06 single point, 4 runs (160 atoms): 413 to 654 s each on 16 vCPUs (AMD EPYC)."]}